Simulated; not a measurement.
{"material": "amorphous Si₀.₉Ba₀.₁O₁.₉ on InAlAs₂", "family": "amorphous insulators on silicon, germanium and other cubic channels", "design": {"channel": "InAlAs2", "host": "Si", "guest": "Ba", "share": 0.1, "nitrogen": 0}, "what": "one periodic stack of amorphous Si₀.₉Ba₀.₁O₁.₉ and InAlAs₂(001), with two interfaces", "formula": "Al24Ba5In24As40O113Si48", "method": "A stack is periodic, with two abrupt interfaces on InAlAs₂(001), and has no native oxide, interlayer, hydrogen or fixed charge. Both of the channel's faces end in Al and In. The insulator has just enough extra anions to take the electrons of the faces' cut bonds. The channel is an unstrained, ordered cell of eight atoms, and not a random alloy. The insulator was melted and quenched between the faces by the learned potential PET-MAD, with every mass set to 25 u, under restraints that keep the channel whole, its back bonds free of anions, the anions apart and the film unpolarised. Then r²SCAN relaxed it for up to about eight steps at one k-point, with the channel's inner planes held, and lined up the two sides by the potentials at their atoms. The insulator's edges are medians over 6 cells of the glass alone, which PET-MAD quenched and r²SCAN relaxed. They are from PBE0 with 1/ε∞ of exact exchange, in one snapshot of PET-MAD's zero-point and 300 K vibrations. The channel's edges are HSE06's at r²SCAN's lattice, with the valence edge raised as spin–orbit coupling raises r²SCAN's. The code is our DFT code, but for the channel's lattice and spin–orbit shift and the glass's ε∞, which are VASP's.", "check_against_measurements": {"summary": "This method failed its check, against internal photoemission from one group on 12 channels and photoemission from seven groups on silicon. Between channels, a change in the insulator's conduction edge over the channel's valence edge was 0.68 eV off (root mean square), where 0.5 was allowed and predicting no change gives 0.70. A change of insulator was 0.69 eV off for electrons, against 0.64, and 0.87 for holes, against 0.92. Without silica, both were about twice as far off as predicting no change. Against internal photoemission, the conduction edges of insulators other than silica lay 0.5 eV too low on silicon, on average, and 0.5 eV too high on germanium. Barriers for holes were 0.7 eV too high on average, and Al₂O₃'s and HfO₂'s on silicon 0.9 to 2.3 eV too high. Nine of the alloy channels weren't compared, SiGe among them. The channel's gap, which the barrier for electrons subtracts, is unchecked, as are the density, the permittivity and the bonds.", "properties": {}}, "caveats": ["The potential feels no long-range field, and it sets where the ions near the interface end up, and so the interface's dipole. Melting eight pairs again in r²SCAN moved their mean barriers by up to 0.7 eV, and the standard errors leave that out.", "A stack has a gap if r²SCAN gives it over 0.3 eV at its one k-point. The others are averaged in, and the mean is unsound if they are the majority.", "By our own rule, a cell is partly crystallised if its cations' strongest Bragg peak is over half a perfect crystal's. Glassy ones have 0.15 to 0.4 of it, and some lie between.", "The hybrid's gaps of these glasses can miss those of real films by about 2 eV either way. Silica's is 9.9 eV against a measured 8.9 (Afanas'ev and Stesmans, 2000)."], "this_stack": {"electron_barrier_ev": 2.774, "hole_barrier_ev": 4.142, "r2scan_gap_at_one_k_point_ev": 1.308}, "mean_of_all_stacks": {"electron_barrier_ev": 3.029, "hole_barrier_ev": 3.888, "percent_with_a_gap": 100.0}, "partly_crystallised": false, "strongest_bragg_peak_of_the_cations": 0.164, "mean_atom_of_the_channel_faces": {"bonds_to_insulator_anions": 2.125, "bonds_to_insulator_cations": 0.062, "bonds_along_the_face": 0.0, "share_with_under_four_bonds": 0.188}, "largest_force_left_ev_angstrom": 0.221, "quench_ps": 13.8, "structure_from_learned_potential": {"lattice_angstrom": [[11.771, 0.0, 0.0], [0.0, 11.771, 0.0], [0.0, 0.0, 33.098]], "sites_fractional": [["Al", 0.0124, 0.017, 0.4344], ["In", 0.245, 0.2375, 0.4324], ["Al", 0.9917, 0.4734, 0.4554], ["In", 0.2927, 0.7648, 0.4405], ["Al", 0.5922, 0.9542, 0.4691], ["In", 0.7547, 0.2707, 0.4281], ["Al", 0.4829, 0.5023, 0.4653], ["In", 0.7148, 0.7142, 0.447], ["As", 0.1096, 0.379, 0.3964], ["As", 0.4061, 0.1181, 0.4021], ["As", 0.1333, 0.8788, 0.3983], ["As", 0.3986, 0.6153, 0.3985], ["As", 0.6001, 0.3976, 0.4002], ["As", 0.8761, 0.117, 0.3912], ["As", 0.6062, 0.8668, 0.4011], ["As", 0.8907, 0.6194, 0.4056], ["Al", 0.0012, 0.2504, 0.3536], ["In", 0.2651, 0.0133, 0.3546], ["Al", 0.0012, 0.7495, 0.3577], ["In", 0.2509, 0.5011, 0.3557], ["Al", 0.4984, 0.2527, 0.3565], ["In", 0.7371, 0.9869, 0.3538], ["Al", 0.4958, 0.7473, 0.3546], ["In", 0.7531, 0.5052, 0.3561], ["As", 0.1142, 0.125, 0.3112], ["As", 0.3858, 0.375, 0.3112], ["As", 0.1142, 0.625, 0.3112], ["As", 0.3858, 0.875, 0.3112], ["As", 0.6142, 0.125, 0.3112], ["As", 0.8858, 0.375, 0.3112], ["As", 0.6142, 0.625, 0.3112], ["As", 0.8858, 0.875, 0.3112], ["Al", 0.0, 0.0, 0.2667], ["In", 0.25, 0.25, 0.2667], ["Al", 0.0, 0.5, 0.2667], ["In", 0.25, 0.75, 0.2667], ["Al", 0.5, 0.0, 0.2667], ["In", 0.75, 0.25, 0.2667], ["Al", 0.5, 0.5, 0.2667], ["In", 0.75, 0.75, 0.2667], ["As", 0.1142, 0.375, 0.2223], ["As", 0.3858, 0.125, 0.2223], ["As", 0.1142, 0.875, 0.2223], ["As", 0.3858, 0.625, 0.2223], ["As", 0.6142, 0.375, 0.2223], ["As", 0.8858, 0.125, 0.2223], ["As", 0.6142, 0.875, 0.2223], ["As", 0.8858, 0.625, 0.2223], ["Al", 0.0, 0.25, 0.1778], ["In", 0.25, 0.0, 0.1778], ["Al", 0.0, 0.75, 0.1778], ["In", 0.25, 0.5, 0.1778], ["Al", 0.5, 0.25, 0.1778], ["In", 0.75, 0.0, 0.1778], ["Al", 0.5, 0.75, 0.1778], ["In", 0.75, 0.5, 0.1778], ["As", 0.1142, 0.125, 0.1334], ["As", 0.3858, 0.375, 0.1334], ["As", 0.1142, 0.625, 0.1334], ["As", 0.3858, 0.875, 0.1334], ["As", 0.6142, 0.125, 0.1334], ["As", 0.8858, 0.375, 0.1334], ["As", 0.6142, 0.625, 0.1334], ["As", 0.8858, 0.875, 0.1334], ["Al", 0.0055, 0.0032, 0.0868], ["In", 0.2562, 0.242, 0.0893], ["Al", 0.9894, 0.5074, 0.0899], ["In", 0.2468, 0.7551, 0.0889], ["Al", 0.5016, 0.999, 0.0898], ["In", 0.752, 0.252, 0.0883], ["Al", 0.4942, 0.5044, 0.0896], ["In", 0.7438, 0.7535, 0.0894], ["As", 0.119, 0.3815, 0.0521], ["As", 0.3854, 0.1106, 0.0442], ["As", 0.1058, 0.8658, 0.0408], ["As", 0.4062, 0.6499, 0.0453], ["As", 0.6112, 0.3806, 0.047], ["As", 0.9049, 0.1478, 0.0435], ["As", 0.6078, 0.8774, 0.0426], ["As", 0.8699, 0.6274, 0.0441], ["Al", 0.0183, 0.3049, 0.9949], ["In", 0.267, 0.9649, 0.9995], ["Al", 0.9738, 0.74, 0.9916], ["In", 0.2345, 0.5444, 0.0216], ["Al", 0.5124, 0.2368, 0.0061], ["In", 0.7799, 0.9877, 0.0154], ["Al", 0.5247, 0.7878, 0.9782], ["In", 0.6991, 0.5431, 0.0018], ["O", 0.0998, 0.8013, 0.5217], ["O", 0.1993, 0.6549, 0.6689], ["O", 0.2694, 0.2418, 0.4935], ["O", 0.4295, 0.3141, 0.697], ["O", 0.9736, 0.4297, 0.9721], ["Si", 0.7015, 0.388, 0.9178], ["O", 0.6367, 0.936, 0.7014], ["O", 0.8582, 0.8836, 0.897], ["O", 0.4002, 0.2587, 0.7827], ["O", 0.091, 0.2105, 0.9673], ["O", 0.8218, 0.2782, 0.5888], ["O", 0.5502, 0.405, 0.913], ["O", 0.2215, 0.4194, 0.5405], ["Si", 0.9838, 0.2303, 0.4795], ["Si", 0.0613, 0.7006, 0.7865], ["O", 0.0681, 0.1873, 0.8153], ["O", 0.0577, 0.5182, 0.7068], ["O", 0.4885, 0.0276, 0.4949], ["O", 0.7536, 0.099, 0.736], ["Si", 0.3153, 0.9893, 0.744], ["O", 0.5017, 0.7851, 0.7947], ["Si", 0.129, 0.696, 0.5511], ["O", 0.7454, 0.4916, 0.9432], ["O", 0.6124, 0.15, 0.9817], ["Si", 0.1895, 0.8637, 0.8498], ["Ba", 0.8272, 0.5188, 0.6985], ["O", 0.4326, 0.3238, 0.9747], ["O", 0.5215, 0.3546, 0.6272], ["O", 0.5786, 0.4826, 0.6887], ["Si", 0.1974, 0.0738, 0.5605], ["Si", 0.8043, 0.7524, 0.7693], ["Si", 0.3667, 0.7914, 0.7898], ["O", 0.3722, 0.7323, 0.6228], ["Si", 0.5016, 0.7216, 0.6068], ["O", 0.6883, 0.9953, 0.6285], ["O", 0.7468, 0.2689, 0.935], ["Si", 0.4946, 0.1205, 0.885], ["O", 0.7261, 0.7718, 0.8101], ["O", 0.5094, 0.7336, 0.5581], ["O", 0.8934, 0.8699, 0.9777], ["O", 0.3313, 0.0548, 0.5529], ["Si", 0.5795, 0.468, 0.8635], ["O", 0.2539, 0.5723, 0.8599], ["Si", 0.4598, 0.0766, 0.5384], ["O", 0.7201, 0.0271, 0.475], ["Si", 0.2441, 0.5657, 0.8117], ["Si", 0.5844, 0.3025, 0.5211], ["O", 0.8304, 0.5061, 0.566], ["Si", 0.2446, 0.5339, 0.9063], ["O", 0.4396, 0.9996, 0.8969], ["O", 0.7353, 0.0809, 0.5539], ["O", 0.2378, 0.6345, 0.532], ["Si", 0.7534, 0.229, 0.7194], ["O", 0.9728, 0.9301, 0.4735], ["Si", 0.0267, 0.5472, 0.9557], ["O", 0.3954, 0.786, 0.4901], ["O", 0.1181, 0.0226, 0.5247], ["O", 0.3781, 0.4812, 0.6486], ["O", 0.8913, 0.749, 0.6017], ["O", 0.3671, 0.8238, 0.966], ["O", 0.5037, 0.135, 0.8369], ["O", 0.1142, 0.5129, 0.9192], ["O", 0.5602, 0.6218, 0.4848], ["Si", 0.5151, 0.8843, 0.8968], ["O", 0.7491, 0.6685, 0.7386], ["O", 0.2126, 0.8176, 0.8964], ["O", 0.6336, 0.959, 0.7819], ["O", 0.4952, 0.4449, 0.7597], ["O", 0.9385, 0.3363, 0.6562], ["Si", 0.4184, 0.3887, 0.7949], ["Si", 0.1458, 0.1224, 0.8457], ["Si", 0.3941, 0.3411, 0.6496], ["O", 0.8188, 0.8819, 0.749], ["O", 0.6, 0.6638, 0.9755], ["Si", 0.23, 0.5185, 0.5052], ["Si", 0.1192, 0.9639, 0.6434], ["O", 0.739, 0.4188, 0.6305], ["O", 0.1747, 0.209, 0.5658], ["O", 0.4221, 0.2231, 0.9042], ["O", 0.1598, 0.738, 0.5963], ["Ba", 0.0499, 0.3375, 0.7673], ["O", 0.5559, 0.5968, 0.6176], ["Si", 0.7615, 0.1172, 0.5078], ["Si", 0.8422, 0.8092, 0.5613], ["O", 0.5339, 0.0072, 0.574], ["O", 0.111, 0.5721, 0.7977], ["O", 0.0675, 0.1482, 0.4528], ["Si", 0.8926, 0.9511, 0.9351], ["Si", 0.2407, 0.7473, 0.6358], ["Si", 0.7559, 0.401, 0.5811], ["O", 0.1142, 0.0697, 0.6734], ["O", 0.3165, 0.6638, 0.7897], ["O", 0.3325, 0.8535, 0.7467], ["O", 0.1872, 0.0412, 0.7494], ["O", 0.7061, 0.4052, 0.8688], ["O", 0.4867, 0.4003, 0.8369], ["Si", 0.1867, 0.2922, 0.5267], ["O", 0.2269, 0.0394, 0.9474], ["Si", 0.6919, 0.1429, 0.9422], ["Si", 0.5341, 0.3807, 0.7193], ["O", 0.18, 0.2527, 0.7112], ["Si", 0.1161, 0.1104, 0.9353], ["O", 0.9169, 0.3297, 0.4541], ["O", 0.6239, 0.2797, 0.7264], ["Ba", 0.5072, 0.1151, 0.6587], ["Si", 0.7145, 0.9697, 0.7427], ["Si", 0.089, 0.6471, 0.6993], ["Si", 0.8981, 0.5833, 0.5336], ["Si", 0.3198, 0.7684, 0.9225], ["O", 0.3425, 0.5115, 0.4789], ["Si", 0.6693, 0.9865, 0.5795], ["O", 0.9393, 0.6518, 0.9474], ["O", 0.2822, 0.1357, 0.8345], ["O", 0.7522, 0.2147, 0.6686], ["O", 0.3226, 0.4229, 0.9141], ["O", 0.155, 0.0076, 0.5997], ["O", 0.0057, 0.0262, 0.9353], ["Si", 0.6739, 0.8821, 0.658], ["Si", 0.9182, 0.7966, 0.6465], ["Si", 0.5211, 0.4883, 0.6434], ["O", 0.2145, 0.8703, 0.656], ["Si", 0.5123, 0.7384, 0.508], ["O", 0.8337, 0.7078, 0.5284], ["Si", 0.3939, 0.1412, 0.8078], ["O", 0.1209, 0.5206, 0.4761], ["O", 0.9926, 0.9101, 0.6433], ["O", 0.9257, 0.7066, 0.7872], ["O", 0.8941, 0.5254, 0.4909], ["O", 0.6182, 0.8222, 0.4941], ["Si", 0.8216, 0.2994, 0.6385], ["O", 0.2924, 0.4441, 0.7969], ["O", 0.1318, 0.1693, 0.8916], ["O", 0.8429, 0.3145, 0.7367], ["O", 0.4293, 0.7768, 0.8932], ["O", 0.5236, 0.3781, 0.4888], ["O", 0.5831, 0.5983, 0.8627], ["O", 0.129, 0.9838, 0.8496], ["O", 0.5746, 0.8098, 0.6354], ["O", 0.3172, 0.2454, 0.633], ["O", 0.1127, 0.7779, 0.8223], ["O", 0.0231, 0.6077, 0.553], ["O", 0.2949, 0.636, 0.9339], ["Ba", 0.1326, 0.3801, 0.6439], ["O", 0.7919, 0.8183, 0.6643], ["O", 0.6243, 0.1182, 0.9012], ["O", 0.7173, 0.8619, 0.5686], ["Si", 0.0295, 0.9191, 0.5169], ["O", 0.0558, 0.3051, 0.5107], ["O", 0.9791, 0.7018, 0.6738], ["Si", 0.426, 0.3424, 0.9274], ["O", 0.5038, 0.2077, 0.5426], ["O", 0.1047, 0.7241, 0.7402], ["Si", 0.6129, 0.8497, 0.8113], ["O", 0.8934, 0.1489, 0.5023], ["O", 0.9258, 0.9125, 0.5496], ["O", 0.6916, 0.2356, 0.4976], ["O", 0.0989, 0.6221, 0.9902], ["O", 0.3296, 0.0581, 0.7], ["Ba", 0.7476, 0.7034, 0.9006], ["O", 0.6438, 0.3834, 0.5548], ["O", 0.4072, 0.0416, 0.7747], ["O", 0.788, 0.0457, 0.951], ["O", 0.5859, 0.8685, 0.9381], ["O", 0.3114, 0.8655, 0.826], ["Si", 0.1977, 0.1214, 0.7077], ["O", 0.5991, 0.8838, 0.8583]]}, "structure_after_r2scan": {"lattice_angstrom": [[11.771, 0.0, 0.0], [0.0, 11.771, 0.0], [0.0, 0.0, 33.098]], "sites_fractional": [["Al", 0.0156, 0.01, 0.4355], ["In", 0.2466, 0.2353, 0.4338], ["Al", 0.9925, 0.468, 0.4546], ["In", 0.2927, 0.7581, 0.4422], ["Al", 0.5916, 0.9396, 0.4703], ["In", 0.7582, 0.2659, 0.4283], ["Al", 0.481, 0.4919, 0.4637], ["In", 0.7202, 0.7107, 0.445], ["As", 0.1099, 0.3744, 0.3972], ["As", 0.408, 0.1199, 0.4027], ["As", 0.1373, 0.8748, 0.3992], ["As", 0.3981, 0.6106, 0.3992], ["As", 0.6053, 0.3941, 0.4001], ["As", 0.8774, 0.1115, 0.3924], ["As", 0.6068, 0.8617, 0.4013], ["As", 0.8959, 0.6189, 0.4053], ["Al", 0.9998, 0.2478, 0.3536], ["In", 0.2662, 0.0141, 0.3552], ["Al", 0.003, 0.751, 0.3573], ["In", 0.2492, 0.4993, 0.3558], ["Al", 0.4985, 0.2522, 0.3561], ["In", 0.7361, 0.9855, 0.3538], ["Al", 0.4936, 0.744, 0.3546], ["In", 0.7549, 0.5063, 0.3559], ["As", 0.1142, 0.125, 0.3112], ["As", 0.3858, 0.375, 0.3112], ["As", 0.1142, 0.625, 0.3112], ["As", 0.3858, 0.875, 0.3112], ["As", 0.6142, 0.125, 0.3112], ["As", 0.8858, 0.375, 0.3112], ["As", 0.6142, 0.625, 0.3112], ["As", 0.8858, 0.875, 0.3112], ["Al", 0.0, 0.0, 0.2667], ["In", 0.25, 0.25, 0.2667], ["Al", 0.0, 0.5, 0.2667], ["In", 0.25, 0.75, 0.2667], ["Al", 0.5, 0.0, 0.2667], ["In", 0.75, 0.25, 0.2667], ["Al", 0.5, 0.5, 0.2667], ["In", 0.75, 0.75, 0.2667], ["As", 0.1142, 0.375, 0.2223], ["As", 0.3858, 0.125, 0.2223], ["As", 0.1142, 0.875, 0.2223], ["As", 0.3858, 0.625, 0.2223], ["As", 0.6142, 0.375, 0.2223], ["As", 0.8858, 0.125, 0.2223], ["As", 0.6142, 0.875, 0.2223], ["As", 0.8858, 0.625, 0.2223], ["Al", 0.0, 0.25, 0.1778], ["In", 0.25, 0.0, 0.1778], ["Al", 0.0, 0.75, 0.1778], ["In", 0.25, 0.5, 0.1778], ["Al", 0.5, 0.25, 0.1778], ["In", 0.75, 0.0, 0.1778], ["Al", 0.5, 0.75, 0.1778], ["In", 0.75, 0.5, 0.1778], ["As", 0.1142, 0.125, 0.1334], ["As", 0.3858, 0.375, 0.1334], ["As", 0.1142, 0.625, 0.1334], ["As", 0.3858, 0.875, 0.1334], ["As", 0.6142, 0.125, 0.1334], ["As", 0.8858, 0.375, 0.1334], ["As", 0.6142, 0.625, 0.1334], ["As", 0.8858, 0.875, 0.1334], ["Al", 0.0047, 0.0029, 0.087], ["In", 0.2557, 0.2425, 0.0898], ["Al", 0.9907, 0.5067, 0.0899], ["In", 0.2468, 0.7544, 0.0888], ["Al", 0.5, 0.0, 0.0897], ["In", 0.7518, 0.2516, 0.0891], ["Al", 0.4942, 0.5048, 0.0895], ["In", 0.7441, 0.7529, 0.0895], ["As", 0.1196, 0.3811, 0.0517], ["As", 0.3827, 0.1113, 0.0439], ["As", 0.1019, 0.863, 0.041], ["As", 0.4056, 0.6495, 0.0446], ["As", 0.6114, 0.3793, 0.0474], ["As", 0.9037, 0.1485, 0.0437], ["As", 0.6053, 0.8753, 0.0429], ["As", 0.8686, 0.6243, 0.0444], ["Al", 0.0135, 0.3018, 0.9963], ["In", 0.2631, 0.964, 0.0006], ["Al", 0.9694, 0.7369, 0.9919], ["In", 0.235, 0.5431, 0.0201], ["Al", 0.5108, 0.238, 0.0072], ["In", 0.7757, 0.9887, 0.0167], ["Al", 0.5212, 0.7834, 0.9796], ["In", 0.6988, 0.5396, 0.0016], ["O", 0.104, 0.7912, 0.5242], ["O", 0.199, 0.6482, 0.6723], ["O", 0.2685, 0.2258, 0.4955], ["O", 0.4588, 0.2713, 0.6955], ["O", 0.9691, 0.4266, 0.9729], ["Si", 0.6967, 0.3846, 0.9163], ["O", 0.6327, 0.921, 0.702], ["O", 0.8532, 0.8809, 0.898], ["O", 0.3869, 0.2495, 0.7837], ["O", 0.0886, 0.2061, 0.9699], ["O", 0.8039, 0.2822, 0.5892], ["O", 0.5446, 0.3986, 0.9111], ["O", 0.2241, 0.4081, 0.5412], ["Si", 0.9848, 0.2229, 0.4805], ["Si", 0.0539, 0.6948, 0.7885], ["O", 0.0584, 0.1751, 0.8175], ["O", 0.0603, 0.5092, 0.7109], ["O", 0.4803, 0.0138, 0.4921], ["O", 0.7557, 0.0869, 0.7327], ["Si", 0.3049, 0.9798, 0.7495], ["O", 0.4965, 0.781, 0.7963], ["Si", 0.1309, 0.6829, 0.5525], ["O", 0.7386, 0.4879, 0.9421], ["O", 0.6109, 0.1514, 0.9826], ["Si", 0.1816, 0.8554, 0.8524], ["Ba", 0.8275, 0.5059, 0.7059], ["O", 0.4329, 0.3282, 0.976], ["O", 0.5327, 0.3218, 0.6236], ["O", 0.5985, 0.4493, 0.689], ["Si", 0.2011, 0.0655, 0.5619], ["Si", 0.7971, 0.7458, 0.7705], ["Si", 0.3616, 0.7833, 0.7921], ["O", 0.3754, 0.7161, 0.6246], ["Si", 0.5053, 0.7, 0.6083], ["O", 0.6755, 0.9886, 0.6293], ["O", 0.7425, 0.2654, 0.9331], ["Si", 0.4874, 0.1158, 0.8874], ["O", 0.7203, 0.7677, 0.8114], ["O", 0.5119, 0.7165, 0.5597], ["O", 0.8877, 0.8661, 0.9787], ["O", 0.3369, 0.0449, 0.5565], ["Si", 0.5735, 0.4642, 0.8621], ["O", 0.2498, 0.5671, 0.8611], ["Si", 0.4606, 0.0647, 0.5357], ["O", 0.718, 0.0125, 0.479], ["Si", 0.2392, 0.5592, 0.8131], ["Si", 0.5796, 0.292, 0.5175], ["O", 0.823, 0.5038, 0.5637], ["Si", 0.24, 0.5288, 0.9075], ["O", 0.4313, 0.9944, 0.8976], ["O", 0.74, 0.077, 0.5561], ["O", 0.2393, 0.6216, 0.5333], ["Si", 0.7586, 0.2213, 0.7217], ["O", 0.9793, 0.9214, 0.4749], ["Si", 0.0214, 0.5444, 0.9565], ["O", 0.3954, 0.7735, 0.4926], ["O", 0.1245, 0.0118, 0.5264], ["O", 0.4039, 0.452, 0.652], ["O", 0.8938, 0.7372, 0.6022], ["O", 0.3625, 0.8192, 0.967], ["O", 0.4955, 0.1359, 0.8394], ["O", 0.109, 0.5099, 0.9198], ["O", 0.5572, 0.6057, 0.4866], ["Si", 0.5082, 0.88, 0.8977], ["O", 0.74, 0.6624, 0.74], ["O", 0.2054, 0.8075, 0.8985], ["O", 0.6297, 0.954, 0.7817], ["O", 0.4783, 0.43, 0.7545], ["O", 0.9227, 0.3614, 0.6513], ["Si", 0.4103, 0.3808, 0.793], ["Si", 0.1374, 0.1156, 0.8489], ["Si", 0.4138, 0.3139, 0.6503], ["O", 0.8149, 0.8734, 0.7499], ["O", 0.6015, 0.6623, 0.975], ["Si", 0.2308, 0.5068, 0.5057], ["Si", 0.1234, 0.9508, 0.6447], ["O", 0.712, 0.4284, 0.6263], ["O", 0.1785, 0.1996, 0.5681], ["O", 0.4155, 0.2169, 0.9078], ["O", 0.1616, 0.7206, 0.5985], ["Ba", 0.0493, 0.3326, 0.7735], ["O", 0.5597, 0.5774, 0.6189], ["Si", 0.7619, 0.1084, 0.5089], ["Si", 0.8475, 0.8024, 0.5622], ["O", 0.5382, 0.9918, 0.5692], ["O", 0.1053, 0.5674, 0.8001], ["O", 0.0692, 0.1417, 0.454], ["Si", 0.8873, 0.9475, 0.9364], ["Si", 0.2445, 0.7328, 0.6373], ["Si", 0.7421, 0.4028, 0.5771], ["O", 0.1127, 0.0543, 0.6758], ["O", 0.3128, 0.6554, 0.791], ["O", 0.3253, 0.8448, 0.7492], ["O", 0.1745, 0.0274, 0.754], ["O", 0.701, 0.4033, 0.8673], ["O", 0.4845, 0.3975, 0.8336], ["Si", 0.1876, 0.2813, 0.5283], ["O", 0.2228, 0.0355, 0.9477], ["Si", 0.6882, 0.1405, 0.9428], ["Si", 0.543, 0.3563, 0.7203], ["O", 0.1666, 0.2392, 0.7154], ["Si", 0.1103, 0.1064, 0.9376], ["O", 0.9195, 0.3241, 0.4558], ["O", 0.6419, 0.2795, 0.7396], ["Ba", 0.4349, 0.0435, 0.6427], ["Si", 0.7106, 0.9608, 0.7421], ["Si", 0.0872, 0.6384, 0.7019], ["Si", 0.8988, 0.5785, 0.5324], ["Si", 0.3157, 0.7622, 0.9242], ["O", 0.3406, 0.497, 0.4784], ["Si", 0.6724, 0.9797, 0.5798], ["O", 0.9331, 0.648, 0.9477], ["O", 0.2733, 0.1344, 0.8384], ["O", 0.745, 0.2298, 0.6709], ["O", 0.3171, 0.417, 0.9144], ["O", 0.1632, 0.0011, 0.6022], ["O", 0.001, 0.0214, 0.9378], ["Si", 0.6716, 0.8731, 0.6582], ["Si", 0.9189, 0.7833, 0.6473], ["Si", 0.5553, 0.4542, 0.6411], ["O", 0.226, 0.8616, 0.6554], ["Si", 0.5127, 0.7225, 0.5094], ["O", 0.8399, 0.7054, 0.5279], ["Si", 0.384, 0.1369, 0.8113], ["O", 0.1195, 0.51, 0.4779], ["O", 0.0004, 0.8923, 0.6441], ["O", 0.918, 0.6946, 0.7879], ["O", 0.8939, 0.5216, 0.4896], ["O", 0.617, 0.8079, 0.4951], ["Si", 0.8063, 0.3096, 0.638], ["O", 0.2848, 0.4374, 0.7975], ["O", 0.1206, 0.1667, 0.894], ["O", 0.8623, 0.2947, 0.7365], ["O", 0.4233, 0.7717, 0.894], ["O", 0.516, 0.3594, 0.4837], ["O", 0.5748, 0.5946, 0.8629], ["O", 0.1249, 0.9771, 0.8533], ["O", 0.5751, 0.7949, 0.636], ["O", 0.3189, 0.2292, 0.6363], ["O", 0.1011, 0.7735, 0.8245], ["O", 0.0228, 0.5971, 0.5534], ["O", 0.2926, 0.6292, 0.9354], ["Ba", 0.1356, 0.3667, 0.6511], ["O", 0.7938, 0.8158, 0.6636], ["O", 0.6171, 0.1111, 0.9029], ["O", 0.7236, 0.8559, 0.5701], ["Si", 0.0346, 0.9092, 0.5184], ["O", 0.0558, 0.2919, 0.5136], ["O", 0.9758, 0.6881, 0.6758], ["Si", 0.4219, 0.3394, 0.9286], ["O", 0.5039, 0.1954, 0.5402], ["O", 0.0986, 0.7185, 0.7423], ["Si", 0.608, 0.8471, 0.8122], ["O", 0.893, 0.1406, 0.5023], ["O", 0.9325, 0.906, 0.5517], ["O", 0.6918, 0.2262, 0.4973], ["O", 0.0945, 0.6211, 0.9902], ["O", 0.3192, 0.0508, 0.7063], ["Ba", 0.7398, 0.701, 0.9025], ["O", 0.6336, 0.3834, 0.5494], ["O", 0.3943, 0.0303, 0.7811], ["O", 0.7841, 0.0438, 0.9517], ["O", 0.5792, 0.8649, 0.9388], ["O", 0.3024, 0.8546, 0.8282], ["Si", 0.1858, 0.1079, 0.7127], ["O", 0.592, 0.8822, 0.8589]]}, "definitions": "The barrier for holes is the channel's valence edge less the insulator's, and that for electrons is the insulator's conduction edge less the channel's. By our own rule, the glass's valence edge passes over one filled level for every 20 anions, which in oxides usually puts it 0.2 to 0.7 eV under the highest, and with nitrogen can put it further. Its conduction edge passes over up to as many empty levels that are spread over fewer than ten atoms.", "run_times": ["r²SCAN and HSE06 on the channel's crystal in our DFT code (8 atoms): 322 s on 16 vCPUs (Intel Xeon).", "melt, quench and vibrations of the glass with PET-MAD, 6 runs (113 atoms): 2,093 to 2,197 s each on 4 vCPUs (AMD EPYC).", "r²SCAN relaxation of the glass in our DFT code, 6 runs (113 atoms): 228 to 357 s each on 16 vCPUs (AMD EPYC, Intel Xeon).", "levels of the glass in our DFT code, once with HSE06 and twice with dielectric-dependent PBE0, 6 runs (113 atoms): 229 to 503 s each on 16 vCPUs (AMD EPYC, Intel Xeon).", "melt and quench of the insulator on the channel with PET-MAD, 10 runs (254 atoms): 744 to 1,403 s each on 16 vCPUs (AMD EPYC, Intel Xeon).", "r²SCAN relaxation of the stack in our DFT code, 10 runs (254 atoms): 277 to 635 s each on 16 vCPUs (AMD EPYC, Intel Xeon)."]}